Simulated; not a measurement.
{"formula": "La2Ni6B", "space_group": "R-3m", "property": "relaxed structure and formation energy", "method": {"name": "r²SCAN", "program": "dft", "known_error": "On alloys and other crystals with few anions or none in our tests, it missed measured formation enthalpies by 0.05 eV per atom and volumes by 1.5% on average. Its competing phases and elements may have used any of our builds. Put on one zero, their energies agreed within 0.13 meV per atom in nine of ten, but about one magnetic run in fifty ended in another state."}, "notes": ["A learned potential took the relaxation's first steps, and DFT finished it. No distortion of lower symmetry was looked for, except any that an order of spins or orbitals brings, so the crystal may be unstable against one.", "The hull is built from a list of measured and predicted phases of these elements, in the same method. Most of those were relaxed by a learned potential and then loosely by DFT, which in a few left the potential's cell as it was.", "In our tests the cohesive energies of 22 transition metals missed by 0.4 eV per atom on average, and a compound carries its elements' errors in proportion.", "The states at the Fermi level are averaged over about 0.1 eV.", "The formation energy is relative to double hcp La, ferromagnetic fcc Ni and α-rhombohedral B.", "Our list of phases has no other structure of this formula, so none was compared."], "values": {"formation_energy_eV_per_atom": -0.186, "energy_above_hull_meV_per_atom": 172, "cohesive_energy_eV_per_atom": 4.85, "band_gap_eV": 0.0, "states_at_fermi_level_per_eV_per_atom": 0.31, "unenhanced_sommerfeld_coefficient_mJ_per_K2_per_mol_of_atoms": 0.73, "density_g_per_cm3": 8.37, "volume_Å3_per_atom": 14.13, "magnetic_order": "none", "dimensions_of_bonding": 3, "is_polar": false, "nearest_neighbours_Å": {"Ni–B": 2.11, "La–Ni": 2.75}, "neighbours": {"La": "12 Ni (6 at 2.75, 3 at 2.91 and 3 at 2.94 Å)", "Ni": "1 B at 2.11 Å, 6 Ni (2 at 2.65, 2 at 2.72 and 2 at 2.75 Å) and 4 La (2 at 2.75, 1 at 2.91 and 1 at 2.94 Å)", "B": "6 Ni at 2.11 Å [BNi₆ octahedron, angles 81 to 99°]"}, "shortest_distances_of_other_pairs_Å": {"La–La": 3.84}, "lowest_mixture_of_other_formulas": [{"formula": "LaNi3B", "space_group": "Imma", "share_of_atoms": 0.556, "formation_energy_eV_per_atom": -0.433, "structure_is_from": "the Materials Project"}, {"formula": "La2Ni7", "space_group": "P6_3/mmc", "share_of_atoms": 0.294, "formation_energy_eV_per_atom": -0.257, "structure_is_from": "the Materials Project"}, {"formula": "La7Ni16", "space_group": "I-42m", "share_of_atoms": 0.15, "formation_energy_eV_per_atom": -0.278, "structure_is_from": "the Materials Project"}], "energy_above_that_mixture_meV_per_atom": 172}, "structure": {"cell": {"a": 5.461, "c": 14.768}, "sites": [["La", "6c", 0, 0, 0.2593], ["Ni", "18h", 0.1657, 0.8343, 0.5725], ["B", "3a", 0, 0, 0]], "relaxed_in": "r²SCAN", "before_relaxation": {"source": "a calculated one from the Alexandria database", "space_group": "R-3m", "cell": {"a": 5.532, "c": 14.733}, "sites": [["La", "6c", 0, 0, 0.2586], ["Ni", "18h", 0.1658, 0.8342, 0.5738], ["B", "3a", 0, 0, 0]]}}, "notes_on_the_results": {"notes": ["No lower state came from starting with parallel spins."]}, "run_times": {"relaxation_and_ground_state": ["The learned potential PET-OMat, first guess at the structure, which DFT may not use (9 atoms): 9 s on 4 vCPUs (AMD EPYC).", "r²SCAN single point, 5 runs (9 atoms): from 7 s (320 k-points, light settings) to 30 s (9×9×9 k-mesh) on 4 vCPUs, summing to 70 s.", "r²SCAN relaxation (9 atoms, 7×7×7 k-mesh, 4 steps): 6 s on 16 vCPUs (Intel Xeon).", "r²SCAN single point with band energies (9 atoms, 7×7×7 k-mesh, bands at 189 k-points): 8 s on 16 vCPUs (Intel Xeon).", "Together these used 9.0 vCPU-minutes."]}}